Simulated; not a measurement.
{"formula": "NiPd2Ga8", "space_group": "C2/m", "property": "plasma frequency and Fermi velocity", "method": {"name": "r²SCAN", "program": "The DFT code and BoltzTraP2 26.3.1", "known_error": "In our tests on 28 metals, its plasma frequencies missed the measured ones by 13% in the median and were mostly too high, most of all in the magnets Fe and FeSn, at 1.7 and 2.6 times the measured."}, "notes": ["BoltzTraP2 interpolated the bands from 2684 irreducible k-points. The sums over the Fermi surface are at 300 K, without spin–orbit coupling. The plasma frequency is Drude's, unscreened. All electrons are taken to have one mean free path λ, which isn't calculated. Correlations that make electrons heavier are left out."], "structure": {"cell": {"a": 17.111, "b": 3.945, "c": 5.459, "beta": 107.93}, "sites": [["Ni", "2a", 0, 0, 0], ["Pd", "4i", 0.333, 0, 0.317], ["Ga", "4i", 0.1024, 0, 0.4003], ["Ga", "4i", 0.1417, 0, 0.9639], ["Ga", "4i", 0.2776, 0, 0.7206], ["Ga", "4i", 0.48, 0, 0.2396]], "relaxed_in": "r²SCAN", "starting_structure": "a calculated one from the Alexandria database"}, "values": {"plasma_frequency_eV": 5.65, "rms_fermi_velocity_1e5_m_per_s": 8.48, "resistivity_times_mean_free_path_1e-16_ohm_m2": 13.8, "lowest_plasma_frequency_eV": 5.27, "highest_plasma_frequency_eV": 6.09, "resistivity_times_mean_free_path_along_best_axis_1e-16_ohm_m2": 12.4, "resistivity_times_mean_free_path_along_worst_axis_1e-16_ohm_m2": 15.4}, "ground_state": {"method": "r²SCAN", "program": "dft", "energy_above_hull_meV_per_atom": 78, "magnetic_order": "none"}, "notes_on_the_results": {"notes": ["The plasma frequency is 6.09 eV along b, 5.55 at 5° from the normal to the ab plane and 5.27 at 5° from a, with a root mean square of 5.65. On their own k-mesh, these sums have 0.27 states per eV and atom at the Fermi level.", "The resistivity times λ is 12.4 × 10⁻¹⁶ Ω m² along b, 14.0 at 25° from the normal to the ab plane and 15.4 at 9° from [10−1], with a harmonic mean of 13.8."]}, "run_times": {"this_property": ["r²SCAN single point with band energies, 8 runs (11 atoms, 240 k-points): from 9 s (bands at 112 k-points) to 58 s (bands at 1,342 k-points) on 16 vCPUs, summing to 3.2 min.", "BoltzTraP2, band interpolation and Boltzmann transport, 4 runs (11 atoms): from 13 s (7 bands, 112 irreducible k-points) to 44 s (8 bands, 2,684 irreducible k-points) on 4 vCPUs (Intel Xeon), summing to 88 s.", "Together these used 57 vCPU-minutes."]}}